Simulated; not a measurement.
{"formula": "Li2AgThCl8", "space_group": "P-1", "property": "refractive index and optical absorption", "method": {"name": "r²SCAN+rVV10 by independent particles, moved to HSE06's gap, without excitons, local fields, phonons or spin–orbit coupling", "program": "dft", "known_error": "We have no test on magnets, and in our tests on 54 other crystals with direct gaps over 1.2 eV, it missed the refractive index measured below the gap by 3% on average."}, "notes": ["The onsets share the error of HSE06's gap. We have no test on such magnets, and in our tests on 44 magnetic insulators of 3d metals HSE06 missed the measured gap by 0.7 eV on average.", "The remaining notes are on the crystal's structure and ground state.", "Without a U, the gap in r²SCAN+rVV10 of a compound with moments on an open d shell can be several times too narrow.", "r²SCAN+rVV10 can choose the wrong magnetic order, or give one to a crystal that really has none."], "caution": "Some of these results are doubtful; see the notes after them.", "values": {"refractive_index_at_long_wavelengths": 2.07, "electronic_permittivity": 4.29, "refractive_index_at_589_nm": 2.04, "refractive_index_at_589_nm_by_polarisation": {"at 39° from a": 1.83, "at 33° from b": 2.2, "at 35° from c": 2.15}, "birefringence_at_long_wavelengths": 0.628, "birefringence_at_589_nm": 0.373, "abbe_number": null, "onset_of_direct_absorption_at_1_per_μm_eV": 1.6, "onset_above_band_gap_eV": 0.05, "onset_of_direct_absorption_at_10_per_μm_eV": 1.6, "direct_absorption_at_589_nm_per_μm": 7.8, "efficiency_of_an_ideal_solar_cell_0.5_μm_thick_by_direct_absorption_percent": 23.3}, "structure": {"cell": {"a": 6.054, "b": 6.279, "c": 7.701, "alpha": 87.94, "beta": 88.17, "gamma": 85.14}, "sites": [["Li", "2i", 0.4934, 0.4888, 0.2317], ["Ag", "1a", 0, 0, 0], ["Th", "1b", 0, 0, 0.5], ["Cl", "2i", 0.2299, 0.1624, 0.7588], ["Cl", "2i", 0.2644, 0.1727, 0.2605], ["Cl", "2i", 0.2703, 0.6435, 0.5041], ["Cl", "2i", 0.2582, 0.672, 0.0023]], "relaxed_in": "r²SCAN+rVV10", "starting_structure": "a calculated one from the Alexandria database"}, "ground_state": {"method": "r²SCAN+rVV10", "program": "dft", "energy_above_hull_meV_per_atom": 77, "magnetic_order": "antiferromagnetic"}, "notes_on_the_results": {"notes": ["Every transition is moved up by 0.94 eV, which makes the least direct gap 1.60 eV, as in HSE06. The band gap in HSE06 is 1.56 eV, and without phonons nothing is absorbed between the two.", "The transition across r²SCAN+rVV10's least direct gap is weak: its Kane energy 2|p|²/m is 0.18 eV, as a mean over polarisations. No transition at that point up to 3.0 eV higher has a mean Kane energy of 1 eV. But absorption is strong just above that gap, so the transition across the least direct gap doesn't describe the edge.", "Some polarisation reaches 1 per μm at 1.60 eV, and at 2.61 eV all of them do, a spread of 1.01 eV. The first polarisation lies at 46° from b and the last at 44° from c, 82° apart. In between, the strongest absorption falls back to 0.00 per μm, at 1.83 eV.", "Up to 9 eV, the mean ε₂, smoothed by 0.1 eV, has peaks of 1.5 at 2.2 eV, 1.3 at 3.2 eV, 0.96 at 4.3 eV and 3.1 at 7.4 eV.", "Light of 589 nm lies above the direct gap, so the index there is the real part of a complex one, which we haven't tested and which can change fast with the wavelength. The mean index rises by 0.2615 from 656 to 486 nm, for an Abbe number of 4.0, which doesn't count, since the crystal absorbs at or near those wavelengths.", "Sunlight (AM1.5G) offers 27.0 mA/cm² above the band gap of 1.56 eV, of which a film 500 nm thick on a mirror, with no reflection at its front, absorbs 20.2. With only the radiative loss of a perfect absorber with that gap, a film's efficiency would be 23.3%. That is as uncertain as the absorption near the edge.", "The shift exceeds the gap that it corrects, so the strength of the absorption near the edge is uncertain. Where that absorption is strong, the index is uncertain too, even at long wavelengths. In a magnet one shift for all transitions is crude, and those within an ion's own shell, which colour many such crystals, are missing.", "The remaining notes are on the crystal's structure and ground state.", "The crystal's relaxation moved far from the starting structure.", "Started from a learned potential's guess instead, DFT relaxes the crystal into another form, with space group P-1 and 25.30 Å³ per atom, which is 4 meV per atom lower."]}, "run_times": {"this_property": ["HSE06 single point with band energies (24 atoms, 18 k-points, bands at 12 k-points, spin-polarised): 79 s on 32 vCPUs (Intel Xeon).", "r²SCAN+rVV10 single point with independent-particle optics (24 atoms, 72 k-points, 36-point k-mesh for the optics, 224 bands, k·p interpolation between the k-points, spin-polarised): 2.5 min on 16 vCPUs (Intel Xeon).", "r²SCAN+rVV10 single point with independent-particle optics (24 atoms, 72 k-points, 1 k-point for the optics, 60 empty bands, spin-polarised): 2.9 min on 16 vCPUs (Intel Xeon).", "Together these used 2.1 vCPU-hours."]}}